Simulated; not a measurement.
{"formula": "Sr2Zr7O16", "space_group": "R-3", "property": "large polarons", "method": {"name": "r²SCAN, by Fröhlich's model and Feynman's solution of it, from the band masses, the Born charges and the vibrations at Γ", "program": "dft", "known_error": "In our tests on six simple semiconductors and halides, the electrons' coupling lay within 20% of the value that follows from measurements in five (listed by Devreese, arXiv:cond-mat/0004497) and was half of it in CuCl (whose measured phonon we took from memory), and holes, edges of d or f bands and compounds of Pb, Bi or Po weren't tested."}, "notes": ["Masses are in electron masses, at the polar phonons' energy from each band edge, and α is the Fröhlich coupling. The model leaves out short-range forces, which can trap a carrier whatever its α.", "Here k is in the reciprocal vectors of the cell that is given.", "The remaining notes are on the crystal's structure and ground state.", "The gap in r²SCAN is typically 20 to 30% too narrow, by our tests."], "structure": {"cell": {"a": 6.417, "c": 26.834}, "sites": [["Sr", "6c", 0, 0, 0.3335], ["Zr", "3a", 0, 0, 0], ["Zr", "18f", 0.0016, 0.3715, 0.885], ["O", "6c", 0, 0, 0.2368], ["O", "6c", 0, 0, 0.4283], ["O", "18f", 0.0056, 0.2802, 0.9577], ["O", "18f", 0.0134, 0.2898, 0.1367]], "relaxed_in": "r²SCAN", "starting_structure": "a calculated one from the Materials Project"}, "values": {"electron_frohlich_coupling": null, "electron_polaron_binding_meV": null, "electron_polaron_mass_m_e": null, "hole_frohlich_coupling": 4.64, "hole_polaron_binding_meV": 397, "hole_polaron_mass_m_e": null, "mean_longitudinal_polar_phonon_meV": 80}, "ground_state": {"method": "r²SCAN", "program": "dft", "energy_above_hull_meV_per_atom": 0, "magnetic_order": "none"}, "notes_on_the_results": {"notes": ["ε∞ is 4.48 and ε₀ is 20.4, and 1/ε∞ − 1/ε₀, as a mean over directions, is 0.174. The longitudinal polar modes that screen most lie between 64 and 90 meV.", "Electrons, at a point near k = (0.57, −0.38, 1.17): the conductivity mass is 4.4, and α uses ⟨√m⟩² = 6.0. Summed over the polar modes, α is 5.65, and with a mean phonon of 79 meV the length √(ħ/2mω) is 2.8 Å. The polaron is bound by 497 meV, and its mass is 31. With the band's anisotropy, the coupling adds to the polaron's mass, to first order, as α = 6.77 would in a round band. By direction and band, the masses run from about 2.0 to 18 or more, so one mass stands for them only roughly. The polaron's binding and mass are unsure, since so strongly coupled a carrier may well trap itself and hop, which a large polaron's model doesn't describe. None of these numbers for the electrons counts as a value, since in some directions their band turns back short of the energy at which its mass is fitted, so that the fitted masses jump from one direction to the next.", "Holes, at the zone-boundary point k = (0, 0, 1.5): the conductivity mass is 3.9, and α uses ⟨√m⟩² = 4.1. Summed over the polar modes, α is 4.64, and with a mean phonon of 80 meV the length √(ħ/2mω) is 3.4 Å. The polaron is bound by 397 meV, and its mass is 17. With the band's anisotropy, the coupling adds to the polaron's mass, to first order, as α = 5.60 would in a round band. By direction and band, the masses run from about 2.5 to 20 or more, so one mass stands for them only roughly. The polaron's mass counts as no value, since at so strong a coupling it rises steeply with any error in α, and the carrier may trap itself.", "Each band within 0.12 eV of an edge is calculated out to 0.4 Å⁻¹ from it, and interpolated smoothly between the calculated directions. The conductivity mass is from the carriers' mean squared speed in those bands, by Boltzmann's weights. Their kT is set to two fifths of the phonons' energy, so that a parabolic band's current would be carried at that energy.", "For the coupling and the range of masses, a band is taken as a parabola in each direction, which understates α and the polaron's mass where it flattens further out. Where it doesn't reach the phonons' energy, the parabola is fitted where it comes nearest to that, and is rough. In the coupling, a split-off band counts by its Boltzmann factor at 300 K, or is left out if it's over 0.04 eV away and flat in some direction. A polaron's mass is the conductivity mass times the factor that Feynman's whole solution gives for the ellipsoid that best fits its band."]}, "run_times": {"this_property": ["r²SCAN DFPT Γ-point phonons, permittivity and Born charges with their ground state (25 atoms, 32 k-points, 32-point k-mesh for the field's response in a reduced basis): 11 min on 16 vCPUs (Intel Xeon).", "r²SCAN single point with band energies, 2 runs (25 atoms, 32 k-points): 14 s (bands at 77 k-points) and 34 s (bands at 393 k-points) on 16 vCPUs (AMD EPYC).", "r²SCAN single point with band energies (25 atoms, 32 k-points, bands at 1 k-point): 12 s on 4 vCPUs (Intel Xeon).", "Together these used 3.2 vCPU-hours."]}}